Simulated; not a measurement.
{"material": "amorphous B₁O₀.₃₃N₀.₇₈ on Ge", "family": "amorphous insulators on silicon, germanium and other cubic channels", "design": {"channel": "Ge", "host": "B", "guest": null, "share": 0.5, "nitrogen": 0.7}, "what": "one periodic stack of amorphous B₁O₀.₃₃N₀.₇₈ and Ge(001), with two interfaces", "formula": "B89Ge88N77O34", "method": "A stack is periodic, with two abrupt interfaces on Ge(001), and has no native oxide, interlayer, hydrogen or fixed charge. The insulator has just enough extra anions to take the electrons of the faces' cut bonds. The insulator was melted and quenched between the faces by the learned potential PET-MAD, with every mass set to 25 u, under restraints that keep the channel whole, its back bonds free of anions, the anions apart and the film unpolarised. Then r²SCAN relaxed it for up to about eight steps at one k-point, with the channel's inner planes held, and lined up the two sides by the potentials at their atoms. The insulator's edges are medians over 6 cells of the glass alone, which PET-MAD quenched and r²SCAN relaxed. They are from PBE0 with 1/ε∞ of exact exchange, in one snapshot of PET-MAD's zero-point and 300 K vibrations. The channel's edges are HSE06's at r²SCAN's lattice, with the valence edge raised as spin–orbit coupling raises r²SCAN's. The code is our DFT code, but for the channel's lattice and spin–orbit shift and the glass's ε∞, which are VASP's.", "check_against_measurements": {"summary": "This method failed its check, against internal photoemission from one group on 12 channels and photoemission from seven groups on silicon. Between channels, a change in the insulator's conduction edge over the channel's valence edge was 0.68 eV off (root mean square), where 0.5 was allowed and predicting no change gives 0.70. A change of insulator was 0.69 eV off for electrons, against 0.64, and 0.87 for holes, against 0.92. Without silica, both were about twice as far off as predicting no change. Against internal photoemission, the conduction edges of insulators other than silica lay 0.5 eV too low on silicon, on average, and 0.5 eV too high on germanium. Barriers for holes were 0.7 eV too high on average, and Al₂O₃'s and HfO₂'s on silicon 0.9 to 2.3 eV too high. Nine of the alloy channels weren't compared, SiGe among them. The channel's gap, which the barrier for electrons subtracts, is unchecked, as are the density, the permittivity and the bonds.", "properties": {}}, "caveats": ["The potential feels no long-range field, and it sets where the ions near the interface end up, and so the interface's dipole. Melting eight pairs again in r²SCAN moved their mean barriers by up to 0.7 eV, and the standard errors leave that out.", "A stack has a gap if r²SCAN gives it over 0.3 eV at its one k-point. The others are averaged in, and the mean is unsound if they are the majority.", "By our own rule, a cell is partly crystallised if its cations' strongest Bragg peak is over half a perfect crystal's. Glassy ones have 0.15 to 0.4 of it, and some lie between.", "The hybrid's gaps of these glasses can miss those of real films by about 2 eV either way. Silica's is 9.9 eV against a measured 8.9 (Afanas'ev and Stesmans, 2000)."], "this_stack": {"electron_barrier_ev": null, "hole_barrier_ev": null, "r2scan_gap_at_one_k_point_ev": 0.013}, "mean_of_all_stacks": {"electron_barrier_ev": null, "hole_barrier_ev": null, "percent_with_a_gap": 0.0}, "partly_crystallised": false, "strongest_bragg_peak_of_the_cations": 0.123, "mean_atom_of_the_channel_faces": {"bonds_to_insulator_anions": 1.562, "bonds_to_insulator_cations": 0.062, "bonds_along_the_face": 0.25, "share_with_under_four_bonds": 0.188}, "largest_force_left_ev_angstrom": 0.499, "quench_ps": 14.1, "structure_from_learned_potential": {"lattice_angstrom": [[11.361, 0.0, 0.0], [0.0, 11.361, 0.0], [0.0, 0.0, 32.17]], "sites_fractional": [["Ge", 0.0436, 0.0599, 0.4367], ["Ge", 0.2199, 0.1984, 0.435], ["Ge", 0.0578, 0.515, 0.4438], ["Ge", 0.2363, 0.7398, 0.4346], ["Ge", 0.5433, 0.0418, 0.4441], ["Ge", 0.7475, 0.2493, 0.4355], ["Ge", 0.5003, 0.546, 0.4456], ["Ge", 0.8079, 0.7798, 0.4421], ["Ge", 0.1415, 0.37, 0.3962], ["Ge", 0.3871, 0.1213, 0.3956], ["Ge", 0.1174, 0.8861, 0.3978], ["Ge", 0.3835, 0.6403, 0.3921], ["Ge", 0.6165, 0.3935, 0.4006], ["Ge", 0.8826, 0.1323, 0.3934], ["Ge", 0.6452, 0.8868, 0.4019], ["Ge", 0.8948, 0.6175, 0.4015], ["Ge", 0.0054, 0.2594, 0.3517], ["Ge", 0.2549, 0.9978, 0.3531], ["Ge", 0.0007, 0.7525, 0.3538], ["Ge", 0.2574, 0.5041, 0.3524], ["Ge", 0.5039, 0.258, 0.3537], ["Ge", 0.7577, 0.0037, 0.3523], ["Ge", 0.5146, 0.7652, 0.3536], ["Ge", 0.754, 0.5032, 0.3557], ["Ge", 0.125, 0.125, 0.309], ["Ge", 0.375, 0.375, 0.309], ["Ge", 0.125, 0.625, 0.309], ["Ge", 0.375, 0.875, 0.309], ["Ge", 0.625, 0.125, 0.309], ["Ge", 0.875, 0.375, 0.309], ["Ge", 0.625, 0.625, 0.309], ["Ge", 0.875, 0.875, 0.309], ["Ge", 0.0, 0.0, 0.2649], ["Ge", 0.25, 0.25, 0.2649], ["Ge", 0.0, 0.5, 0.2649], ["Ge", 0.25, 0.75, 0.2649], ["Ge", 0.5, 0.0, 0.2649], ["Ge", 0.75, 0.25, 0.2649], ["Ge", 0.5, 0.5, 0.2649], ["Ge", 0.75, 0.75, 0.2649], ["Ge", 0.125, 0.375, 0.2207], ["Ge", 0.375, 0.125, 0.2207], ["Ge", 0.125, 0.875, 0.2207], ["Ge", 0.375, 0.625, 0.2207], ["Ge", 0.625, 0.375, 0.2207], ["Ge", 0.875, 0.125, 0.2207], ["Ge", 0.625, 0.875, 0.2207], ["Ge", 0.875, 0.625, 0.2207], ["Ge", 0.0, 0.25, 0.1766], ["Ge", 0.25, 0.0, 0.1766], ["Ge", 0.0, 0.75, 0.1766], ["Ge", 0.25, 0.5, 0.1766], ["Ge", 0.5, 0.25, 0.1766], ["Ge", 0.75, 0.0, 0.1766], ["Ge", 0.5, 0.75, 0.1766], ["Ge", 0.75, 0.5, 0.1766], ["Ge", 0.125, 0.125, 0.1324], ["Ge", 0.375, 0.375, 0.1324], ["Ge", 0.125, 0.625, 0.1324], ["Ge", 0.375, 0.875, 0.1324], ["Ge", 0.625, 0.125, 0.1324], ["Ge", 0.875, 0.375, 0.1324], ["Ge", 0.625, 0.625, 0.1324], ["Ge", 0.875, 0.875, 0.1324], ["Ge", 0.0039, 0.9994, 0.0898], ["Ge", 0.2572, 0.2421, 0.0852], ["Ge", 0.0115, 0.493, 0.0834], ["Ge", 0.254, 0.744, 0.0882], ["Ge", 0.5021, 0.9987, 0.086], ["Ge", 0.7542, 0.2519, 0.0886], ["Ge", 0.4919, 0.5082, 0.0917], ["Ge", 0.7586, 0.749, 0.0878], ["Ge", 0.1499, 0.3691, 0.0354], ["Ge", 0.387, 0.1198, 0.0368], ["Ge", 0.1366, 0.8776, 0.0475], ["Ge", 0.3843, 0.6306, 0.0409], ["Ge", 0.6277, 0.3927, 0.0521], ["Ge", 0.8922, 0.1342, 0.0466], ["Ge", 0.6406, 0.8838, 0.0438], ["Ge", 0.8892, 0.6292, 0.0409], ["Ge", 0.0497, 0.2076, 0.9972], ["Ge", 0.2481, 0.9877, 0.9933], ["Ge", 0.9912, 0.7896, 0.0015], ["Ge", 0.3318, 0.443, 0.9974], ["Ge", 0.5008, 0.2842, 0.0027], ["Ge", 0.7783, 0.0066, 0.0012], ["Ge", 0.5444, 0.7405, 0.994], ["Ge", 0.7008, 0.5677, 0.0117], ["N", 0.3092, 0.92, 0.8637], ["B", 0.8196, 0.3259, 0.8109], ["N", 0.4286, 0.0266, 0.9146], ["N", 0.4635, 0.8976, 0.8031], ["N", 0.0738, 0.6817, 0.8397], ["B", 0.9878, 0.7317, 0.8129], ["O", 0.2984, 0.8245, 0.4786], ["B", 0.4396, 0.4031, 0.5081], ["B", 0.1724, 0.2608, 0.701], ["B", 0.2321, 0.2162, 0.8273], ["B", 0.2572, 0.8781, 0.7054], ["N", 0.845, 0.8658, 0.7557], ["N", 0.2007, 0.9303, 0.5775], ["B", 0.5179, 0.7207, 0.8915], ["B", 0.1812, 0.4876, 0.7035], ["N", 0.9236, 0.1532, 0.6908], ["B", 0.0913, 0.6335, 0.7531], ["N", 0.8651, 0.3543, 0.6692], ["N", 0.994, 0.0372, 0.4906], ["N", 0.4081, 0.9274, 0.6021], ["O", 0.438, 0.2986, 0.6743], ["B", 0.8192, 0.1476, 0.8526], ["N", 0.6069, 0.4141, 0.9065], ["B", 0.5245, 0.5528, 0.7305], ["O", 0.4902, 0.6056, 0.968], ["N", 0.944, 0.1524, 0.8585], ["N", 0.8829, 0.8993, 0.9819], ["O", 0.9755, 0.2227, 0.95], ["B", 0.921, 0.5176, 0.9127], ["B", 0.1672, 0.8136, 0.9319], ["O", 0.9374, 0.5885, 0.6533], ["O", 0.0171, 0.4375, 0.4896], ["N", 0.1985, 0.6287, 0.7772], ["N", 0.6391, 0.1604, 0.4662], ["B", 0.6134, 0.1685, 0.6261], ["N", 0.2365, 0.1549, 0.5672], ["B", 0.9246, 0.7729, 0.7396], ["B", 0.5959, 0.521, 0.8827], ["B", 0.2148, 0.672, 0.6789], ["B", 0.5649, 0.8598, 0.7102], ["N", 0.1149, 0.7185, 0.6588], ["N", 0.8862, 0.0304, 0.6258], ["B", 0.9994, 0.0492, 0.8803], ["B", 0.8441, 0.3833, 0.7123], ["O", 0.137, 0.0898, 0.9788], ["N", 0.8021, 0.7572, 0.9029], ["N", 0.4029, 0.5973, 0.7434], ["B", 0.3196, 0.0798, 0.7217], ["B", 0.5245, 0.2894, 0.5657], ["N", 0.8115, 0.091, 0.7555], ["N", 0.2706, 0.5938, 0.8477], ["B", 0.3277, 0.9441, 0.9092], ["B", 0.4274, 0.2837, 0.6322], ["B", 0.7228, 0.431, 0.9317], ["N", 0.9126, 0.8391, 0.4733], ["B", 0.5435, 0.2707, 0.7784], ["O", 0.2719, 0.6301, 0.528], ["O", 0.5339, 0.863, 0.9548], ["N", 0.1311, 0.2579, 0.8488], ["B", 0.9591, 0.1225, 0.5211], ["B", 0.4989, 0.9871, 0.6149], ["B", 0.8715, 0.1776, 0.7308], ["O", 0.7518, 0.0859, 0.8799], ["N", 0.2912, 0.1404, 0.8628], ["N", 0.379, 0.4915, 0.4825], ["B", 0.231, 0.2767, 0.5884], ["B", 0.2609, 0.3519, 0.7679], ["N", 0.4486, 0.5086, 0.6248], ["B", 0.5792, 0.2378, 0.4966], ["B", 0.8124, 0.974, 0.7354], ["B", 0.2038, 0.2335, 0.8861], ["B", 0.8083, 0.8564, 0.7987], ["N", 0.2347, 0.2978, 0.9202], ["N", 0.2155, 0.1367, 0.7013], ["B", 0.1793, 0.639, 0.8208], ["B", 0.0772, 0.8835, 0.5757], ["B", 0.2044, 0.0534, 0.5918], ["N", 0.3241, 0.3259, 0.6115], ["N", 0.2713, 0.524, 0.5924], ["N", 0.254, 0.5456, 0.6732], ["N", 0.0497, 0.548, 0.5905], ["O", 0.4994, 0.3291, 0.7435], ["B", 0.3859, 0.7095, 0.7246], ["B", 0.3847, 0.897, 0.4831], ["N", 0.5333, 0.3325, 0.8171], ["B", 0.2895, 0.6626, 0.8852], ["B", 0.8448, 0.788, 0.868], ["B", 0.7348, 0.5431, 0.6175], ["N", 0.6038, 0.1597, 0.7688], ["N", 0.4832, 0.2351, 0.886], ["B", 0.7082, 0.2142, 0.9503], ["O", 0.9368, 0.3422, 0.8232], ["O", 0.9056, 0.0693, 0.5544], ["N", 0.1864, 0.6035, 0.4608], ["O", 0.5963, 0.2281, 0.538], ["O", 0.6107, 0.5439, 0.7601], ["B", 0.1425, 0.4749, 0.5874], ["N", 0.4727, 0.9683, 0.4863], ["B", 0.4136, 0.5833, 0.9366], ["O", 0.1642, 0.0935, 0.6298], ["O", 0.0785, 0.2951, 0.675], ["O", 0.0204, 0.8661, 0.5381], ["B", 0.5704, 0.5291, 0.6468], ["N", 0.6379, 0.8218, 0.6782], ["B", 0.8686, 0.0601, 0.6685], ["N", 0.5088, 0.8474, 0.879], ["B", 0.9505, 0.3372, 0.4934], ["B", 0.8907, 0.8967, 0.6207], ["N", 0.0498, 0.8291, 0.9481], ["N", 0.0164, 0.8638, 0.6139], ["B", 0.0798, 0.6677, 0.8849], ["B", 0.3068, 0.3922, 0.9102], ["N", 0.7832, 0.3077, 0.9343], ["B", 0.3298, 0.5277, 0.6373], ["N", 0.8878, 0.7999, 0.828], ["B", 0.3087, 0.8667, 0.5889], ["B", 0.412, 0.1315, 0.8891], ["N", 0.6165, 0.643, 0.8981], ["N", 0.3631, 0.4011, 0.8654], ["B", 0.0031, 0.2541, 0.8427], ["N", 0.5243, 0.2491, 0.6073], ["B", 0.7464, 0.3401, 0.6479], ["N", 0.5833, 0.243, 0.9554], ["N", 0.5502, 0.9641, 0.7343], ["B", 0.2498, 0.1711, 0.5253], ["N", 0.6977, 0.8962, 0.8112], ["B", 0.9174, 0.1096, 0.5942], ["B", 0.6865, 0.7471, 0.643], ["N", 0.6789, 0.4415, 0.6356], ["B", 0.2231, 0.0174, 0.8609], ["O", 0.6986, 0.4592, 0.9742], ["B", 0.3078, 0.5606, 0.7686], ["B", 0.0112, 0.6512, 0.6796], ["N", 0.6526, 0.6354, 0.6291], ["B", 0.2825, 0.6387, 0.57], ["N", 0.4293, 0.1397, 0.7244], ["N", 0.7657, 0.2122, 0.819], ["O", 0.8539, 0.3223, 0.4681], ["O", 0.9696, 0.4102, 0.9218], ["B", 0.7177, 0.4845, 0.7607], ["N", 0.1877, 0.7157, 0.9043], ["N", 0.7977, 0.5342, 0.9127], ["N", 0.4076, 0.6631, 0.9019], ["B", 0.7242, 0.1464, 0.7834], ["O", 0.546, 0.5463, 0.6903], ["N", 0.1324, 0.3482, 0.5766], ["B", 0.6179, 0.4251, 0.8187], ["B", 0.4377, 0.9112, 0.7551], ["B", 0.5555, 0.2995, 0.9156], ["O", 0.477, 0.7902, 0.7327], ["N", 0.7839, 0.8352, 0.6309], ["N", 0.3231, 0.9542, 0.7332], ["B", 0.2792, 0.5684, 0.4922], ["N", 0.7986, 0.9783, 0.6912], ["B", 0.9547, 0.9133, 0.9444], ["N", 0.2623, 0.2061, 0.4879], ["O", 0.8341, 0.5469, 0.5932], ["B", 0.4528, 0.2595, 0.7127], ["B", 0.5859, 0.8957, 0.8088], ["B", 0.9084, 0.3128, 0.9354], ["N", 0.9985, 0.7113, 0.7691], ["B", 0.5051, 0.9155, 0.9175], ["O", 0.5879, 0.5238, 0.8406], ["B", 0.419, 0.8876, 0.8464], ["B", 0.7413, 0.6488, 0.9058], ["N", 0.1695, 0.9249, 0.6757], ["N", 0.2133, 0.3644, 0.7252], ["N", 0.0832, 0.5708, 0.7148], ["B", 0.3839, 0.4377, 0.59], ["O", 0.7863, 0.4814, 0.7257], ["N", 0.2607, 0.8987, 0.9426], ["O", 0.8704, 0.2967, 0.7425], ["B", 0.8084, 0.0518, 0.9164], ["B", 0.9734, 0.9105, 0.5024], ["O", 0.2662, 0.2401, 0.7876], ["O", 0.0024, 0.6053, 0.9065], ["N", 0.3376, 0.4826, 0.9407], ["N", 0.7353, 0.4191, 0.7979], ["N", 0.3072, 0.4492, 0.7911], ["O", 0.5057, 0.3256, 0.4825], ["B", 0.3164, 0.4804, 0.8351], ["B", 0.5371, 0.0867, 0.7406], ["B", 0.7368, 0.8947, 0.6671], ["N", 0.2884, 0.7533, 0.7025], ["N", 0.7501, 0.0908, 0.9538], ["N", 0.9842, 0.2493, 0.5243], ["B", 0.4547, 0.3228, 0.8539], ["B", 0.0994, 0.84, 0.6502], ["N", 0.1079, 0.006, 0.8687], ["B", 0.9616, 0.2662, 0.6729], ["O", 0.7135, 0.2233, 0.6429], ["O", 0.9367, 0.7445, 0.6995], ["N", 0.45, 0.3879, 0.5518], ["B", 0.1756, 0.0518, 0.6695], ["N", 0.9226, 0.9948, 0.9121], ["B", 0.0263, 0.2793, 0.5667], ["N", 0.593, 0.0481, 0.6279], ["O", 0.3044, 0.7421, 0.5886], ["O", 0.9707, 0.2196, 0.5994], ["B", 0.9437, 0.5621, 0.612]]}, "structure_after_r2scan": {"lattice_angstrom": [[11.361, 0.0, 0.0], [0.0, 11.361, 0.0], [0.0, 0.0, 32.17]], "sites_fractional": [["Ge", 0.0304, 0.0603, 0.4371], ["Ge", 0.2075, 0.195, 0.4373], ["Ge", 0.0434, 0.5112, 0.4446], ["Ge", 0.2145, 0.7437, 0.4388], ["Ge", 0.5327, 0.0364, 0.4463], ["Ge", 0.7329, 0.2413, 0.4375], ["Ge", 0.4459, 0.4957, 0.4309], ["Ge", 0.801, 0.7782, 0.4378], ["Ge", 0.1325, 0.3677, 0.3985], ["Ge", 0.3772, 0.1172, 0.3986], ["Ge", 0.1052, 0.887, 0.3984], ["Ge", 0.3657, 0.6561, 0.3929], ["Ge", 0.6126, 0.3811, 0.3978], ["Ge", 0.8721, 0.1338, 0.3934], ["Ge", 0.6382, 0.89, 0.4023], ["Ge", 0.8868, 0.6148, 0.4005], ["Ge", 0.0015, 0.2576, 0.3516], ["Ge", 0.2508, 0.9938, 0.3538], ["Ge", 0.9971, 0.7488, 0.3533], ["Ge", 0.2518, 0.4994, 0.3533], ["Ge", 0.4933, 0.2481, 0.3533], ["Ge", 0.7545, 0.0015, 0.3518], ["Ge", 0.5128, 0.7638, 0.3537], ["Ge", 0.7496, 0.5007, 0.3547], ["Ge", 0.125, 0.125, 0.309], ["Ge", 0.375, 0.375, 0.309], ["Ge", 0.125, 0.625, 0.309], ["Ge", 0.375, 0.875, 0.309], ["Ge", 0.625, 0.125, 0.309], ["Ge", 0.875, 0.375, 0.309], ["Ge", 0.625, 0.625, 0.309], ["Ge", 0.875, 0.875, 0.309], ["Ge", 0.0, 0.0, 0.2649], ["Ge", 0.25, 0.25, 0.2649], ["Ge", 0.0, 0.5, 0.2649], ["Ge", 0.25, 0.75, 0.2649], ["Ge", 0.5, 0.0, 0.2649], ["Ge", 0.75, 0.25, 0.2649], ["Ge", 0.5, 0.5, 0.2649], ["Ge", 0.75, 0.75, 0.2649], ["Ge", 0.125, 0.375, 0.2207], ["Ge", 0.375, 0.125, 0.2207], ["Ge", 0.125, 0.875, 0.2207], ["Ge", 0.375, 0.625, 0.2207], ["Ge", 0.625, 0.375, 0.2207], ["Ge", 0.875, 0.125, 0.2207], ["Ge", 0.625, 0.875, 0.2207], ["Ge", 0.875, 0.625, 0.2207], ["Ge", 0.0, 0.25, 0.1766], ["Ge", 0.25, 0.0, 0.1766], ["Ge", 0.0, 0.75, 0.1766], ["Ge", 0.25, 0.5, 0.1766], ["Ge", 0.5, 0.25, 0.1766], ["Ge", 0.75, 0.0, 0.1766], ["Ge", 0.5, 0.75, 0.1766], ["Ge", 0.75, 0.5, 0.1766], ["Ge", 0.125, 0.125, 0.1324], ["Ge", 0.375, 0.375, 0.1324], ["Ge", 0.125, 0.625, 0.1324], ["Ge", 0.375, 0.875, 0.1324], ["Ge", 0.625, 0.125, 0.1324], ["Ge", 0.875, 0.375, 0.1324], ["Ge", 0.625, 0.625, 0.1324], ["Ge", 0.875, 0.875, 0.1324], ["Ge", 0.0023, 0.9984, 0.0902], ["Ge", 0.2514, 0.2422, 0.0859], ["Ge", 0.0058, 0.4966, 0.0843], ["Ge", 0.249, 0.7449, 0.0881], ["Ge", 0.4971, 0.9979, 0.0863], ["Ge", 0.7554, 0.2448, 0.0921], ["Ge", 0.4971, 0.5074, 0.0895], ["Ge", 0.7503, 0.7475, 0.0861], ["Ge", 0.1363, 0.3692, 0.0381], ["Ge", 0.3683, 0.1105, 0.0375], ["Ge", 0.1215, 0.8703, 0.046], ["Ge", 0.3674, 0.6181, 0.041], ["Ge", 0.6064, 0.3498, 0.0544], ["Ge", 0.8839, 0.1297, 0.0483], ["Ge", 0.6254, 0.8775, 0.0419], ["Ge", 0.8773, 0.6229, 0.0387], ["Ge", 0.0285, 0.2161, 0.9989], ["Ge", 0.2199, 0.9904, 0.9924], ["Ge", 0.9656, 0.7957, 0.9999], ["Ge", 0.3085, 0.4406, 0.9979], ["Ge", 0.4657, 0.2767, 0.0018], ["Ge", 0.7563, 0.0145, 0.0043], ["Ge", 0.4757, 0.7826, 0.9929], ["Ge", 0.7239, 0.4815, 0.0157], ["N", 0.2665, 0.9326, 0.8621], ["B", 0.7717, 0.3222, 0.8079], ["N", 0.3884, 0.0399, 0.9134], ["N", 0.4157, 0.8949, 0.8012], ["N", 0.0288, 0.6885, 0.8404], ["B", 0.9387, 0.7319, 0.8136], ["O", 0.279, 0.8275, 0.4824], ["B", 0.4173, 0.3936, 0.5068], ["B", 0.12, 0.2548, 0.701], ["B", 0.1836, 0.2239, 0.8285], ["B", 0.2043, 0.8688, 0.7036], ["N", 0.794, 0.8615, 0.7558], ["N", 0.1503, 0.9333, 0.5775], ["B", 0.475, 0.7272, 0.89], ["B", 0.1385, 0.4793, 0.7025], ["N", 0.8723, 0.1449, 0.6894], ["B", 0.0477, 0.6398, 0.7537], ["N", 0.8132, 0.3455, 0.6677], ["N", 0.9762, 0.0328, 0.4904], ["N", 0.3631, 0.913, 0.5963], ["O", 0.3805, 0.292, 0.6734], ["B", 0.774, 0.1524, 0.8531], ["N", 0.5756, 0.4223, 0.9078], ["B", 0.4709, 0.5464, 0.7289], ["O", 0.4462, 0.6397, 0.9699], ["N", 0.8994, 0.1583, 0.8584], ["N", 0.8538, 0.9042, 0.9831], ["O", 0.942, 0.2428, 0.9551], ["B", 0.8804, 0.5399, 0.9185], ["B", 0.1349, 0.8213, 0.9307], ["O", 0.8777, 0.5845, 0.6575], ["O", 0.0046, 0.4303, 0.4904], ["N", 0.1521, 0.6338, 0.7777], ["N", 0.6281, 0.1554, 0.4704], ["B", 0.5636, 0.1624, 0.6247], ["N", 0.1805, 0.1567, 0.5675], ["B", 0.8761, 0.772, 0.7405], ["B", 0.5585, 0.5264, 0.8819], ["B", 0.1522, 0.6548, 0.6811], ["B", 0.5135, 0.8538, 0.7087], ["N", 0.0588, 0.7093, 0.6551], ["N", 0.8328, 0.0245, 0.6235], ["B", 0.9561, 0.0604, 0.8811], ["B", 0.7905, 0.3759, 0.7106], ["O", 0.1126, 0.098, 0.9796], ["N", 0.7534, 0.7743, 0.9049], ["N", 0.3506, 0.5917, 0.7413], ["B", 0.2671, 0.072, 0.7202], ["B", 0.4821, 0.2822, 0.5657], ["N", 0.7589, 0.085, 0.754], ["N", 0.2264, 0.5993, 0.8472], ["B", 0.2923, 0.9524, 0.9074], ["B", 0.375, 0.2782, 0.6315], ["B", 0.6788, 0.4538, 0.9362], ["N", 0.9157, 0.8295, 0.4666], ["B", 0.4928, 0.2672, 0.7774], ["O", 0.2864, 0.6174, 0.5272], ["O", 0.5034, 0.8915, 0.954], ["N", 0.0843, 0.2681, 0.8508], ["B", 0.9327, 0.1161, 0.5205], ["B", 0.4503, 0.9776, 0.6091], ["B", 0.8187, 0.1707, 0.7292], ["O", 0.7105, 0.1052, 0.8855], ["N", 0.2472, 0.1545, 0.8651], ["N", 0.3588, 0.4774, 0.4783], ["B", 0.1781, 0.2792, 0.5873], ["B", 0.2115, 0.3515, 0.7681], ["N", 0.3995, 0.5069, 0.6221], ["B", 0.5603, 0.2317, 0.4989], ["B", 0.7605, 0.968, 0.7343], ["B", 0.1612, 0.2487, 0.8869], ["B", 0.7583, 0.8565, 0.7988], ["N", 0.195, 0.3142, 0.9212], ["N", 0.1613, 0.1298, 0.701], ["B", 0.1337, 0.6449, 0.8212], ["B", 0.0299, 0.8815, 0.5745], ["B", 0.1491, 0.0548, 0.592], ["N", 0.2762, 0.3236, 0.609], ["N", 0.2229, 0.5225, 0.5899], ["N", 0.2047, 0.5343, 0.6704], ["N", 0.0055, 0.5569, 0.5973], ["O", 0.4467, 0.3232, 0.7423], ["B", 0.3324, 0.7034, 0.7221], ["B", 0.3724, 0.8924, 0.4849], ["N", 0.4843, 0.3324, 0.8159], ["B", 0.2485, 0.6672, 0.8841], ["B", 0.7952, 0.7942, 0.8685], ["B", 0.6857, 0.5326, 0.6169], ["N", 0.5518, 0.155, 0.7686], ["N", 0.4438, 0.2472, 0.8869], ["B", 0.6787, 0.2325, 0.9563], ["O", 0.8883, 0.3438, 0.8214], ["O", 0.8799, 0.0596, 0.5533], ["N", 0.169, 0.6043, 0.464], ["O", 0.5602, 0.2187, 0.5406], ["O", 0.558, 0.5384, 0.7583], ["B", 0.0936, 0.4773, 0.5888], ["N", 0.4661, 0.9563, 0.4877], ["B", 0.3784, 0.5971, 0.9373], ["O", 0.1062, 0.0907, 0.6299], ["O", 0.0255, 0.2908, 0.6757], ["O", 0.9809, 0.8553, 0.5365], ["B", 0.5188, 0.5241, 0.6457], ["N", 0.5878, 0.8142, 0.6767], ["B", 0.8167, 0.0522, 0.6669], ["N", 0.4615, 0.8556, 0.8794], ["B", 0.931, 0.334, 0.4924], ["B", 0.8389, 0.8916, 0.6184], ["N", 0.0196, 0.8429, 0.9479], ["N", 0.966, 0.8608, 0.6121], ["B", 0.0377, 0.6796, 0.8854], ["B", 0.2723, 0.4039, 0.9106], ["N", 0.7488, 0.3364, 0.948], ["B", 0.2799, 0.5241, 0.6347], ["N", 0.8375, 0.7993, 0.8284], ["B", 0.2556, 0.8636, 0.5848], ["B", 0.3708, 0.1451, 0.889], ["N", 0.574, 0.65, 0.8968], ["N", 0.3216, 0.4102, 0.8656], ["B", 0.9565, 0.2603, 0.8421], ["N", 0.4748, 0.2435, 0.6075], ["B", 0.697, 0.3294, 0.6467], ["N", 0.5511, 0.2493, 0.9551], ["N", 0.4993, 0.9587, 0.7325], ["B", 0.2124, 0.1686, 0.5265], ["N", 0.6499, 0.9043, 0.8114], ["B", 0.8725, 0.1035, 0.5928], ["B", 0.6376, 0.7407, 0.6417], ["N", 0.6276, 0.4309, 0.6342], ["B", 0.1815, 0.0301, 0.8614], ["O", 0.6303, 0.5076, 0.9751], ["B", 0.2574, 0.5605, 0.7681], ["B", 0.9563, 0.6526, 0.68], ["N", 0.6052, 0.6261, 0.6285], ["B", 0.2474, 0.6349, 0.567], ["N", 0.3759, 0.1338, 0.724], ["N", 0.7203, 0.2069, 0.8176], ["O", 0.8378, 0.3304, 0.4652], ["O", 0.9335, 0.4377, 0.9326], ["B", 0.6649, 0.4783, 0.7582], ["N", 0.1488, 0.7227, 0.9037], ["N", 0.7571, 0.5515, 0.9175], ["N", 0.3662, 0.6677, 0.9009], ["B", 0.6729, 0.1397, 0.7826], ["O", 0.4927, 0.5375, 0.6885], ["N", 0.0778, 0.3524, 0.5783], ["B", 0.5708, 0.4229, 0.8172], ["B", 0.3857, 0.9053, 0.7526], ["B", 0.5219, 0.308, 0.9151], ["O", 0.4241, 0.7845, 0.7302], ["N", 0.735, 0.826, 0.6294], ["N", 0.2705, 0.9461, 0.7312], ["B", 0.267, 0.5634, 0.4906], ["N", 0.7498, 0.9689, 0.6901], ["B", 0.9214, 0.9234, 0.9448], ["N", 0.2497, 0.2025, 0.4908], ["O", 0.7903, 0.5354, 0.5948], ["B", 0.3977, 0.2534, 0.7121], ["B", 0.5389, 0.8982, 0.8043], ["B", 0.8752, 0.3383, 0.9447], ["N", 0.9488, 0.7082, 0.7698], ["B", 0.4654, 0.9324, 0.9152], ["O", 0.5484, 0.5215, 0.8404], ["B", 0.3744, 0.8949, 0.8446], ["B", 0.6972, 0.6625, 0.9072], ["N", 0.1154, 0.9169, 0.6742], ["N", 0.1627, 0.36, 0.7253], ["N", 0.05, 0.5822, 0.713], ["B", 0.338, 0.4324, 0.5875], ["O", 0.7317, 0.4741, 0.7227], ["N", 0.2321, 0.9022, 0.942], ["O", 0.8176, 0.2903, 0.7409], ["B", 0.7726, 0.0692, 0.9203], ["B", 0.9551, 0.9054, 0.4992], ["O", 0.2151, 0.2407, 0.7885], ["O", 0.9576, 0.6277, 0.9093], ["N", 0.314, 0.4888, 0.9429], ["N", 0.6861, 0.414, 0.7954], ["N", 0.2554, 0.4505, 0.791], ["O", 0.493, 0.3219, 0.4829], ["B", 0.2705, 0.4849, 0.8346], ["B", 0.4849, 0.0821, 0.7398], ["B", 0.6895, 0.8842, 0.6663], ["N", 0.2317, 0.7438, 0.7012], ["N", 0.725, 0.1099, 0.9597], ["N", 0.9486, 0.2439, 0.524], ["B", 0.4109, 0.3298, 0.8536], ["B", 0.0481, 0.8354, 0.6475], ["N", 0.0667, 0.0195, 0.8708], ["B", 0.91, 0.2575, 0.6715], ["O", 0.6628, 0.2129, 0.6423], ["O", 0.8938, 0.7491, 0.6998], ["N", 0.4113, 0.3812, 0.5504], ["B", 0.119, 0.0456, 0.6691], ["N", 0.8845, 0.0089, 0.9148], ["B", 0.9765, 0.2772, 0.5672], ["N", 0.5388, 0.0424, 0.624], ["O", 0.2384, 0.7407, 0.5841], ["O", 0.916, 0.2179, 0.5988], ["B", 0.8922, 0.5591, 0.6168]]}, "definitions": "The barrier for holes is the channel's valence edge less the insulator's, and that for electrons is the insulator's conduction edge less the channel's. By our own rule, the glass's valence edge passes over one filled level for every 20 anions, which in oxides usually puts it 0.2 to 0.7 eV under the highest, and with nitrogen can put it further. Its conduction edge passes over up to as many empty levels that are spread over fewer than ten atoms.", "notes_on_the_results": {"why_null": "Most of this design's stacks have no gap, so charge can cross their interfaces and pin the line-up. The mean barriers are left null, as are those of each stack with no gap."}, "run_times": ["r²SCAN and HSE06 on the channel's crystal in our DFT code (8 atoms): 44 s on 16 vCPUs (Intel Xeon).", "melt, quench and vibrations of the glass with PET-MAD, 6 runs (150 atoms): 3,141 to 7,347 s each on 4 vCPUs (AMD EPYC).", "r²SCAN relaxation of the glass in our DFT code, 6 runs (150 atoms): 185 to 853 s each on 16 vCPUs (AMD EPYC, Intel Xeon).", "levels of the glass in our DFT code, once with HSE06 and twice with dielectric-dependent PBE0, 6 runs (150 atoms): 237 to 1,122 s each on 16 vCPUs (AMD EPYC, Intel Xeon).", "melt and quench of the insulator on the channel with PET-MAD, 10 runs (288 atoms): 902 to 2,020 s each on 16 vCPUs (AMD EPYC, Intel Xeon).", "r²SCAN relaxation of the stack in our DFT code, 10 runs (288 atoms): 310 to 717 s each on 16 vCPUs (AMD EPYC, Intel Xeon)."]}